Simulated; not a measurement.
{"material": "amorphous Cu₆₆Ni₁₉P₁₅", "nominal_atomic_percent": {"Cu": 66.0, "Ni": 19.0, "P": 15.0}, "how_its_cells_were_made": "The learned potential PET-MAD-S 1.6 cooled 6 melts of about 100 atoms (starting temperature 1400 to 1600 K) at 15 to 51 K/ps, with its pressure corrected to DFT's, to 45% of their starting temperature, and then to 300 K in a few ps. VASP, in r²SCAN at one k-point, without spin, then relaxed each glass's atoms and volume at 0 K. So fast a quench leaves more disorder than a real glass has, and the composition may really crystallise or unmix.", "cell": "Number 4 of 6. One cell's values scatter about the glass's.", "atoms_in_the_cell": {"Cu": 67, "Ni": 19, "P": 15}, "structure": {"method": "A learned potential's quench, relaxed in r²SCAN by VASP.", "cubic_cell_side_angstrom": 10.573, "positions_angstrom": {"Cu": [[6.24, 6.66, 6.13], [9.88, 2.47, 2.06], [9.24, 6.77, 7.61], [6.43, 7.89, 3.99], [2.71, 5.62, 4.09], [8.43, 4.33, 1.35], [1.44, 7.56, 10.27], [7.0, 2.23, 5.41], [8.88, 9.37, 8.25], [0.92, 1.86, 6.33], [4.45, 2.35, 1.43], [1.07, 6.09, 6.47], [0.3, 10.29, 7.12], [10.3, 8.21, 5.85], [0.1, 8.28, 1.55], [6.04, 2.61, 7.71], [3.74, 6.37, 10.38], [0.6, 6.69, 4.04], [8.84, 5.96, 5.39], [1.08, 4.49, 2.53], [3.47, 2.44, 7.55], [9.94, 1.62, 8.5], [6.11, 3.37, 3.15], [2.81, 7.12, 8.18], [8.15, 6.91, 1.33], [8.39, 5.63, 9.78], [2.26, 8.96, 2.84], [2.18, 0.18, 0.5], [9.54, 7.7, 9.92], [9.24, 3.15, 6.48], [3.37, 3.27, 3.48], [6.74, 10.26, 4.96], [1.9, 2.58, 1.35], [7.1, 7.64, 8.42], [1.97, 4.75, 0.13], [2.63, 9.38, 9.04], [5.07, 0.88, 6.22], [2.41, 3.87, 5.82], [2.88, 0.82, 2.83], [4.53, 8.59, 6.93], [0.11, 9.83, 9.96], [3.34, 8.54, 0.7], [4.81, 3.38, 5.54], [1.0, 3.55, 7.97], [5.09, 6.18, 8.23], [7.87, 1.35, 3.28], [0.61, 5.77, 8.94], [0.41, 0.21, 2.29], [1.08, 2.26, 3.83], [6.55, 9.88, 7.38], [0.28, 4.37, 4.88], [3.06, 1.57, 5.17], [10.36, 3.59, 10.33], [6.02, 8.43, 1.12], [0.64, 8.16, 8.07], [5.18, 1.18, 3.68], [8.55, 9.31, 0.85], [3.92, 9.76, 4.66], [4.92, 8.43, 9.34], [7.95, 8.39, 6.05], [10.41, 5.87, 0.84], [3.84, 4.87, 1.82], [2.09, 6.64, 1.85], [6.82, 9.9, 9.8], [2.77, 10.42, 6.81], [2.21, 8.2, 5.79], [1.73, 1.12, 8.75]], "Ni": [[1.26, 10.45, 4.8], [8.68, 3.61, 4.01], [4.27, 7.45, 2.72], [3.72, 5.86, 6.3], [6.05, 4.15, 0.77], [4.14, 3.87, 9.69], [4.54, 0.24, 8.47], [6.61, 0.23, 1.59], [7.99, 3.23, 9.41], [5.1, 5.47, 4.11], [7.42, 4.86, 7.36], [8.61, 1.11, 0.07], [6.08, 1.77, 10.04], [4.58, 10.54, 0.34], [6.19, 6.4, 10.37], [7.4, 5.64, 3.36], [8.93, 7.78, 3.54], [9.23, 10.17, 4.39], [8.56, 0.65, 6.56]], "P": [[9.62, 1.7, 4.8], [6.85, 4.53, 5.21], [7.22, 2.36, 1.31], [4.3, 7.42, 4.93], [7.69, 1.08, 8.54], [9.51, 5.51, 3.03], [0.24, 1.39, 0.19], [0.26, 8.89, 3.74], [2.9, 4.79, 8.08], [4.51, 9.75, 2.37], [3.8, 1.71, 9.86], [5.85, 6.11, 1.94], [6.21, 4.49, 9.19], [7.67, 9.51, 2.97], [9.49, 4.46, 8.21]]}}, "density": {"method": "The volume that VASP's r²SCAN gave after the learned potential's quench.", "known_error": "Against 31 measured amorphous metals it was 3% high on average, and its root-mean-square error in a change was 9%.", "g_per_cm3": 8.2}, "resistivity": {"method": "Calculated by the Kubo–Greenwood formula, in r²SCAN without spin, by our plane-wave PAW DFT code, at 500 eV on a shifted 3×3×3 mesh. The formula's delta function is broadened to a half-width of 0.1 eV at 1/e of its height. The conductivity is averaged over the axes. The structure is VASP's relaxed one, with no thermal motion, so the temperature enters only by the Fermi function. Spin–orbit coupling, localisation beyond the cell, and a real sample's impurities, voids and surfaces are left out.", "known_error": "It narrowly missed our bar on 93 measured amorphous metals with under 40% of Mn, Fe and Co. It was about 10% low on average, and the root-mean-square error of the logarithm was 26% (32% among films), against 53% for one constant. By a split made afterwards, the 71 that are based on transition metals give 21% against 28%, with 83% of clearly different pairs in the right order, where our bar is 85%. All ten that measure over 300 µΩ cm came out at 0.4 to 0.7 of that. Only one of the 93 held nitrogen, and none was a boride or phosphide of an early transition metal.", "cautions": ["Some of these results are doubtful; see the notes after them."], "at_300_k_microohm_cm": 115.0, "at_other_broadenings_microohm_cm": {"0.05 eV": 143.0, "0.2 eV": 116.0, "0.4 eV": 126.0}, "notes_on_the_results": {"cautions": ["In this cell, the program found no broadening at which the conductivity is level at 300 K.", "Halving or doubling the broadening changes it by over a fifth, so it isn't converged.", "Among the checked alloys that were calculated at 100 to 200 µΩ cm, one constant did as well as this method (22%), so a small difference from another such alloy may not be real."]}}, "density_of_states": {"method": "Our sums over the same levels, in r²SCAN without spin, by our plane-wave PAW DFT code, each broadened by exp(−x²/s²) with s = 0.15 eV, and counting both spins.", "known_error": "It wasn't checked against measurements. A measured Sommerfeld coefficient is larger than the bare one, by the electrons' coupling to vibrations and spins.", "at_the_fermi_level_per_ev_and_atom": 0.34}, "run_times": ["r²SCAN ground state and Kubo–Greenwood sums in our DFT code (101 atoms): 229 s on 16 vCPUs (AMD EPYC)."]}